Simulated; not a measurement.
{"formula": "ScGaO3", "space_group": "P6_3cm", "property": "refractive index and optical absorption", "method": {"name": "r²SCAN by independent particles, moved to HSE06's gap, without excitons, local fields, phonons or spin–orbit coupling", "program": "our DFT code", "known_error": "In our tests on 54 crystals with direct gaps over 1.2 eV, it missed the refractive index measured below the gap by 3% on average, while Abbe numbers were about a quarter too high, and absorption near the edge was often only half the measured."}, "notes": ["The remaining notes are on the crystal's structure and ground state.", "The gap in r²SCAN is typically 20 to 30% too narrow, by our tests."], "caution": "The crystal's structure or ground state is in some doubt; see the notes after the results.", "values": {"refractive_index_at_long_wavelengths": 1.96, "electronic_permittivity": 3.85, "refractive_index_at_589_nm": 2.0, "refractive_index_at_589_nm_by_polarisation": {"across c": 2.0, "along c": 1.98}, "birefringence_at_long_wavelengths": 0.022, "birefringence_at_589_nm": 0.021, "abbe_number": 40, "onset_of_direct_absorption_at_1_per_μm_eV": 5.22, "onset_above_band_gap_eV": 0.23, "onset_of_direct_absorption_at_10_per_μm_eV": 5.94, "direct_absorption_at_589_nm_per_μm": 0, "efficiency_of_an_ideal_solar_cell_0.5_μm_thick_by_direct_absorption_percent": 0.0}, "structure": {"cell": {"a": 5.719, "c": 11.507}, "sites": [["Sc", "2a", 0, 0, 0], ["Sc", "4b", "1/3", "2/3", 0.0386], ["Ga", "6c", 0.3339, 0, 0.2731], ["O", "2a", 0, 0, 0.2988], ["O", "4b", "1/3", "2/3", 0.2519], ["O", "6c", 0.306, 0, 0.106], ["O", "6c", 0.3611, 0, 0.438]], "relaxed_in": "r²SCAN", "starting_structure": "a calculated one from the Materials Project"}, "ground_state": {"method": "r²SCAN", "program": "our DFT code", "energy_above_hull_meV_per_atom": 0, "magnetic_order": "none"}, "notes_on_the_results": {"notes": ["Every transition is moved up by 1.10 eV, which makes the least direct gap 5.10 eV, as in HSE06. The band gap in HSE06 is 4.99 eV, and without phonons nothing is absorbed between the two.", "The transition across r²SCAN's least direct gap, at Γ, is forbidden or nearly so: its Kane energy 2|p|²/m is under 0.01 eV. The first transition at that point whose mean Kane energy is 1 eV or more lies 0.11 eV higher.", "The polarisations' onsets lie close together: their spread, from where one reaches 1 per μm to where all do, is 0.01 eV.", "Up to 12 eV, the mean ε₂, smoothed, has a peak of 7.2 at 9.6 eV.", "The onsets share the error of HSE06's gap. In our tests on crystals other than halides to which it gave 4 to 6 eV, HSE06 missed 14 measured band gaps by 0.4 eV on average, nearly always too narrow, and 28 edges of absorption by as much, either way.", "The remaining notes are on the crystal's structure and ground state.", "Only estimates put some other structures of this formula higher, so one may still be lower. They rest partly on a stored DFT result in VASP's r²SCAN, shifted by a fit to the scale of our DFT code's r²SCAN, and partly on a structure that a learned potential relaxed, and DFT didn't."]}, "run_times": {"this_property": ["Our DFT code, HSE06 single point with band energies (30 atoms, 32 k-points, bands at 3 k-points): 58 s on 16 vCPUs (AMD EPYC).", "Our DFT code, r²SCAN single point with independent-particle optics, 2 runs (30 atoms, 75 k-points): 32 s (1 k-point for the optics, 77 empty bands) and 12 min (107 empty bands) on 4 vCPUs (AMD EPYC).", "Together these used 66 vCPU-minutes."]}}